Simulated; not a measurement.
{"formula": "Tl2SrNpSe4", "space_group": "P2/m", "property": "Bader charges", "method": {"name": "r²SCAN+rVV10, with Bader's analysis of the density", "program": "our DFT code", "known_error": "In our tests on over 100 crystals, our DFT code's and VASP's mean charges of an element differed by 0.01 e in the median, and by about 0.3 e at most, in perchlorates, where our DFT code's match a calculation with all the electrons."}, "notes": ["A Bader charge is not an oxidation state: in a salt it's usually smaller, and in an alloy it also counts how the atoms share the space.", "Our own script averages the atoms' charges, and gives any maximum of the density on a bond between two like atoms of a non-metal or metalloid to those atoms.", "The values leave out spin–orbit coupling.", "The remaining notes are on the crystal's structure and ground state.", "A partly filled 5f shell has several states in r²SCAN, and a calculation can end in one that is up to 0.1 eV per atom above the lowest, with another gap and another ranking of the magnetic orders.", "The ground state's moments on neptunium are the spins alone, without the orbital moments that spin–orbit coupling brings. The real moments on neptunium, and their order, may be quite different, or they may vanish.", "r²SCAN puts the filled 5f levels of neptunium too high and the empty ones too low, so the real gap may be much wider than r²SCAN's.", "r²SCAN+rVV10 can choose the wrong magnetic order, or give one to a crystal that really has none."], "caution": "The crystal's structure or ground state is in some doubt; see the notes after the results.", "values": {"mean_charges_e": {"Tl": 0.56, "Sr": 1.48, "Np": 1.89, "Se": -1.12}, "mean_basin_volumes_Å3": {"Tl": 31.8, "Sr": 19.1, "Np": 20.9, "Se": 35.0}}, "structure": {"cell": {"a": 7.461, "b": 4.293, "c": 7.994, "beta": 107.8}, "sites": [["Tl", "1a", 0, 0, 0], ["Tl", "1e", 0.5, 0.5, 0], ["Sr", "1f", 0, 0.5, 0.5], ["Np", "1g", 0.5, 0, 0.5], ["Se", "2m", 0.265, 0, 0.713], ["Se", "2n", 0.2831, 0.5, 0.291]], "relaxed_in": "r²SCAN+rVV10", "starting_structure": "a calculated one from the Alexandria database"}, "ground_state": {"method": "r²SCAN+rVV10", "program": "our DFT code", "energy_above_hull_meV_per_atom": 26, "magnetic_order": "antiferromagnetic"}, "notes_on_the_results": {"notes": ["The remaining notes are on the crystal's structure and ground state.", "In rougher runs, whose k-points may differ, another magnetic order lies only 0.9 meV per Np above the one that is given, and has a gap in r²SCAN+rVV10 that is about 0.3 eV wider."]}, "run_times": {"this_property": ["Our DFT code, r²SCAN+rVV10 single point with Bader charges (16 atoms, 80 k-points, spin-polarised): 2.5 min on 16 vCPUs (Intel Xeon)."]}}